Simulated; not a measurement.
{"formula": "YBiTe3", "space_group": "R3m", "property": "lattice thermal conductivity", "of": {"temperature_K": 600}, "method": {"name": "the phonons' Boltzmann equation with three-phonon, four-phonon and isotope scattering, and wave-like tunnelling between branches, on forces from r²SCAN+rVV10", "program": "The DFT code, phono3py 4.13 and FourPhonon 1.3, with our own scripts for the force constants", "known_error": "In our test of r²SCAN+rVV10 near 300 K on 14 crystals of layers or chains, and none of molecules, it was typically a factor of 1.4 from the measured value, and mostly too high."}, "notes": ["The crystal is taken as perfectly ordered, and any mixing of its elements on one kind of site, as in a solid solution, would usually lower the conductivity, and greatly if their masses differ widely.", "The conductivity is a mean over directions, for the perfect lattice as it is at 0 K, whether or not that survives to this temperature.", "The force constants were fitted to the forces in 166 randomly displaced supercells, with Born charges found by perturbation theory with r²SCAN.", "Across weak bonds the value is the least sure: in three layered crystals, other random supercells moved it by 11 to 24%, and the ratio of the best direction to the worst by up to 37%.", "The strongest bonds set the cubic forces' share, which says little of a loosely held atom.", "The carriers' medians are weighted by the heat that each mode carries, and that of the free path needn't be the product of the other two. These medians follow whichever modes still carry the heat, so more scattering can raise them.", "The carriers' speed along a direction is only its part that way, and the figures that name no direction are of the mean.", "Branches are counted from the lowest at each wavevector.", "The phonons' mesh has 2,601 wavevectors, and a listed mode's share of the heat is that of all its equivalent wavevectors together. The modes nearest Γ also stand for the longer waves that the mesh misses, so their shares, and those of the lowest frequencies, depend on the mesh.", "Tunnelling between branches is in the conductivity, and is left out of the shares of the heat and of the medians.", "An element's sites are numbered in the order in which the structure lists them.", "Wavevectors q are in the reciprocal axes of the conventional cell.", "The vibrations are calculated without spin–orbit coupling, which can shift them with such heavy atoms.", "The remaining notes are on the crystal's structure and ground state.", "The ground state's two gaps alone don't show whether spin–orbit coupling has inverted the bands.", "Without spin–orbit coupling, the gap in r²SCAN+rVV10 of a compound of Pb, Bi or Po can be far wider than the real one, as it is in PbTe and Bi₂Te₃.", "With spin–orbit coupling a gap in r²SCAN+rVV10 is usually too narrow, unless the bands are inverted, so it needn't be nearer the real one than the gap without."], "values": {"conductivity_W_per_m_K": 1.1, "conductivity_by_axis_W_per_m_K": {"a": 1.4, "b": 1.4, "c": 0.48}, "isotopically_pure_conductivity_W_per_m_K": 1.1, "conductivity_in_100_nm_grains_W_per_m_K": 0.83, "conductivity_by_axis_within_one_100_nm_grain_W_per_m_K": {"a": 1.1, "b": 1.1, "c": 0.29}, "frequency_below_which_heat_is_carried_in_100_nm_grains_cm-1": {"50%": 34, "90%": 73}, "percent_of_heat_by_the_lowest_three_branches_in_100_nm_grains": 77, "lattice_thermal_diffusivity_mm2_per_s": 0.91, "isochoric_heat_capacity_MJ_per_m3_K": 1.19, "heat_carriers": {"median_free_path_nm": 17, "median_speed_km_per_s": 1.4, "median_lifetime_ps": 12, "percent_of_heat_capacity_that_carries_half_the_heat": 1.4}, "heat_carriers_along_the_best_direction": {"median_speed_km_per_s": 1.1, "median_lifetime_ps": 10, "percent_of_heat_capacity_that_carries_half_the_heat": 1.2}, "heat_carriers_along_the_worst_direction": {"median_speed_km_per_s": 1.0, "median_lifetime_ps": 35, "percent_of_heat_capacity_that_carries_half_the_heat": 0.12}, "frequency_below_which_heat_is_carried_cm-1": {"50%": 29, "90%": 68}, "percent_of_heat_by_frequency_cm-1": {"0 to 10": 12, "10 to 20": 24, "20 to 30": 16, "30 to 40": 17, "40 to 50": 12, "50 to 60": 6, "60 to 70": 5, "70 to 80": 3, "80 to 90": 1, "over 90": 5}, "percent_of_heat_by_branch": {"1": 30, "2": 25, "3": 28, "4": 3, "5": 4, "6": 5, "7 to 15": 5}, "modes_that_carry_the_most_heat": [{"branch": 3, "at": "q = (1/17, 0, 0)", "equivalent_wavevectors": 6, "frequency_cm-1": 17, "speed_km_per_s": 3.2, "lifetime_ps": 26, "percent_of_heat": 3.1}, {"branch": 1, "at": "q = (0, 1/17, 1/3)", "equivalent_wavevectors": 6, "frequency_cm-1": 9, "speed_km_per_s": 1.5, "lifetime_ps": 150, "percent_of_heat": 2.9}, {"branch": 2, "at": "q = (0, 1/17, 1/3)", "equivalent_wavevectors": 6, "frequency_cm-1": 9, "speed_km_per_s": 1.6, "lifetime_ps": 120, "percent_of_heat": 2.9}, {"branch": 3, "at": "q = (1/17, 0, 1/3)", "equivalent_wavevectors": 6, "frequency_cm-1": 17, "speed_km_per_s": 2.6, "lifetime_ps": 44, "percent_of_heat": 2.8}, {"branch": 1, "at": "q = (1/17, 0, 0)", "equivalent_wavevectors": 6, "frequency_cm-1": 9, "speed_km_per_s": 1.8, "lifetime_ps": 63, "percent_of_heat": 2.5}, {"branch": 3, "at": "q = (0, 0, 1/3)", "equivalent_wavevectors": 2, "frequency_cm-1": 10, "speed_km_per_s": 2.7, "lifetime_ps": 120, "percent_of_heat": 2.2}, {"branch": 2, "at": "q = (1/17, 0, 0)", "equivalent_wavevectors": 6, "frequency_cm-1": 10, "speed_km_per_s": 2.0, "lifetime_ps": 46, "percent_of_heat": 2.1}, {"branch": 1, "at": "q = (1/17, 1/17, 1/3)", "equivalent_wavevectors": 12, "frequency_cm-1": 14, "speed_km_per_s": 1.6, "lifetime_ps": 39, "percent_of_heat": 1.5}], "heat_capacity_weighted_anharmonic_linewidth_percent_of_frequency": 3.6, "cubic_forces_at_classical_thermal_displacements_percent_of_harmonic": 28, "four_phonon_percent_of_heat_carrying_phonons_scattering": 12, "tunnelling_percent_of_conductivity": 6}, "structure": {"cell": {"a": 4.367, "c": 31.336}, "sites": [["Y", "3a", 0, 0, 0], ["Bi", "3a", 0, 0, 0.2024], ["Te", "3a", 0, 0, 0.385], ["Te", "3a", 0, 0, 0.6053], ["Te", "3a", 0, 0, 0.8155]], "relaxed_in": "r²SCAN+rVV10", "starting_structure": "a calculated one from the Materials Project"}, "ground_state": {"method": "r²SCAN+rVV10", "program": "dft", "energy_above_hull_meV_per_atom": 26, "magnetic_order": "none"}, "notes_on_the_results": {"notes": ["The conductivity would be 16% higher without four-phonon scattering, and 5% lower in the relaxation-time approximation.", "Our own correction for the longest sound waves, which phono3py's mesh samples poorly, gives 9% of the conductivity.", "The grains' walls are taken to scatter every phonon. The conductivity in grains includes 0.07 W/(m K) of tunnelling, which was calculated again with the walls' scattering added to the modes' widths. The values by axis within one grain include tunnelling.", "Tunnelling isn't calculated again for the mean values without four-phonon scattering and with one isotope of each element, but is held at 0.07 W/(m K).", "By the fitted force constants, the lowest optical mode at Γ is 39 cm⁻¹, moving the atoms mostly perpendicular to c, with 44% of its kinetic energy on Te (27% on Te1), 40% on Bi and 15% on Y; and the lowest mode of the waves that double the cell, at q = (0, 0, 3/2), is 18 cm⁻¹, moving the atoms mostly perpendicular to c, with 47% of its kinetic energy on Te (21% on Te3 and 15% on Te2) and 43% on Bi. Under 40 cm⁻¹ the fit can be off by tens of cm⁻¹, and can hide a weak instability. A mode can be low because its atoms are heavy, so these shares needn't show which atom is held most loosely.", "A separate calculation of its harmonic spectrum, by frozen waves, found no imaginary mode at its own wavevectors."]}, "run_times": {"this_property": ["Drawing of randomly displaced supercells: 1 s on 4 vCPUs (AMD EPYC).", "r²SCAN+rVV10 single point, 94 runs: from 7 s (30 atoms, 2×2×2 k-mesh) to 17 s (25 atoms, 12 k-points) on 16 vCPUs (AMD EPYC), summing to 19 min.", "r²SCAN+rVV10 single point, 76 runs: from 16 s (20 atoms, 2×2×2 k-mesh) to 29 s (25 atoms, 8 k-points) on 4 vCPUs (AMD EPYC), summing to 29 min.", "r²SCAN DFPT permittivity and Born charges with their ground state (5 atoms, 144 k-points, further k-points of its own for the field's response): 56 s on 4 vCPUs (AMD EPYC).", "phono3py and FourPhonon, phonon Boltzmann transport with three-phonon scattering and randomly sampled four-phonon processes, after a fit of force constants to given forces (5 atoms, 2,601 three-phonon q-points): 5.1 min on 16 vCPUs (AMD EPYC).", "Together these used 8.3 vCPU-hours."]}}